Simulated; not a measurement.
{"formula": "NdBi2O4I", "space_group": "P4/mmm", "property": "self-trapping of a carrier as a small polaron", "of": {"carrier": "electron"}, "method": {"name": "r²SCAN supercell at one k-point, searched from several distortions in PBEsol, with the carrier's self-interaction avoided by taking its energy from an orbital of the distorted, neutral cell and its forces from a run with a twentieth of it, and corrected for the cell's size", "program": "VASP 6.6.1, with our DFT code for the permittivities, and pydefect 0.10.1 for the correction", "known_error": "In 34 cases in oxides and halides, of which only three were free holes, it agreed with measurement on whether a carrier traps itself."}, "notes": ["A starting distortion around a single atom was calculated for Bi, and for no other element. The 4f shell of Nd is frozen, so the electron can't go into it here. If it does in the real crystal, it is trapped more deeply.", "The values leave out spin–orbit coupling.", "The remaining notes are on the crystal's structure and ground state.", "Nd is calculated as trivalent, with its 4f electrons held in the core, so their moment and levels are left out. Its PAW file is pslibrary's, regenerated with an added f projector that was set by agreement with VASP.", "The gap in r²SCAN is typically 20 to 30% too narrow, by our tests.", "With spin–orbit coupling a gap in r²SCAN is usually too narrow, so it needn't be nearer the real one than the gap without.", "The ground state's values with spin–orbit coupling are our DFT code's without it, plus the changes that VASP finds in r²SCAN, since our DFT code can't add it with our PAW files that hold 4f electrons in the core."], "caution": "The crystal's structure or ground state is in some doubt; see the notes after the results.", "structure": {"cell": {"a": 3.978, "c": 9.744}, "sites": [["Nd", "1a", 0, 0, 0], ["Bi", "2h", 0.5, 0.5, 0.2587], ["O", "4i", 0, 0.5, 0.1499], ["I", "1b", 0, 0, 0.5]], "relaxed_in": "r²SCAN", "starting_structure": "a measured one from the Crystallography Open Database"}, "values": {"trapping_energy_eV": 0.0}, "ground_state": {"method": "r²SCAN", "program": "our DFT code", "energy_above_hull_meV_per_atom": 0, "magnetic_order_without_4f_moments": "none"}, "notes_on_the_results": {"notes": ["The supercell has 64 atoms, and its images lie 11.3 Å apart. In that cell, at one mean-value k-point, away from Γ, VASP relaxed three starting distortions with PBEsol, in which none bound the electron, and then the likeliest of them with r²SCAN. In r²SCAN, at that k-point, the undistorted cell's lowest empty orbital is 72% on Bi, 13% on I and 13% on O, counting only what lies within spheres about the atoms, which would miss much of it if it is s-like.", "No self-trapped electron was found. Held on a single Bi (one with 4 O neighbours), it costs 0.80 eV more than a free electron at the conduction-band bottom, and is on the verge of spreading out. So the trapping energy is given as 0. A large polaron, wider than the cell, isn't ruled out.", "The remaining notes are on the crystal's structure and ground state.", "The ground state's band edges weren't searched for again with spin–orbit coupling, so its gap with that may be too wide."]}, "run_times": {"this_property": ["Our DFT code, r²SCAN single point, 2 runs (8 atoms): 6 s (64 k-points) and 10 s (256 k-points) on 4 vCPUs (Intel Xeon).", "Our DFT code, r²SCAN DFPT Γ-point phonons, permittivity and Born charges with their ground state (8 atoms, 100 k-points, 400-point k-mesh for the field's response in a reduced basis, 864-point k-mesh for the sum of the electric susceptibility): 2.0 min on 16 vCPUs (AMD EPYC).", "pydefect, finite-size charge corrections: 3 s on 4 vCPUs (AMD EPYC)."]}}